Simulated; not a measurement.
{"property": "core-level binding energies and their shifts (XPS)", "surface": "bare Al(111)", "species": "TaCl5 (tantalum pentachloride), adsorbed whole. Its Ta is bonded to 4 Al of the surface; 3 of its Cl are each bonded to 1 Al of the surface.", "structure_from": "r²SCAN+rVV10 in our DFT code relaxed it, after a search with a learned potential. It's the lowest structure found in which the adsorbate stays whole, and its reactions, which may lead lower, weren't searched for. In that functional it lies at -1.30 eV from the clean slab and the free adsorbate.", "series": ["Core levels after adsorption of compounds of Ta on bare Al(111), changing the ligands", "Core levels after adsorption of the compounds MCl5 on bare Al(111), changing the central atom M", "Core levels after adsorption of TaCl5 on the close-packed faces of bare metals, changing the metal"], "slab": "The slab was cut from the bulk crystal, with 4 atomic layers. The lowest 2 are held at the bulk's places. Here its cell has 64 Al, Ta and 5 Cl in all, on 1.10 nm², which makes 0.91 of the added species per nm².", "definition": "A binding energy is the energy that takes one electron out of that atom's core shell, with the other electrons relaxed and the nuclei held, as in the main line of an X-ray photoelectron spectrum (XPS). It counts from the Fermi level. For a shift from a gas, the clean face's work function is added. A shift is this line less the other, so that a positive one is a higher binding energy. Its initial-state part is the change in the depth of the shell's Kohn–Sham level without a hole, and its final-state part is the rest, which is negative where the hole is better screened. Satellites, multiplets and vibrations are left out.", "method": "Plane-wave PAW DFT in VASP 6.6.1, in r²SCAN, RPBE and PBEsol, all on that one structure, with a cutoff of 450 eV, real-space projectors, Gaussian smearing of 0.15 eV, a Γ-centred 3×3 mesh, and the Coulomb kernel cut off across the vacuum. The PAW files are Al_GW, Ta_pv and Cl_GW. Each energy is the difference of two self-consistent total energies, with and without the hole (ΔSCF). The hole is spherical and has no spin, and the rest of the core is frozen. The runs have no spin. The electron goes to the Fermi level. Our own classical correction, for a charge and its mirror image with the calculated dipole, takes out the repulsion of the hole's periodic images. Charges are Bader's, from critic2, and count the hole's own. They're only a rough guide to a shift, since a hole makes its atom's basin swell, and the border between two atoms of one element moves easily. So a species' gain of Bader electrons overstates what the hole draws from the slab, most of all where its atom is bonded to the surface. A bond here is a distance within about 0.4 Å of the sum of two covalent radii.", "scale": "The calculation gives only differences, so each functional is made to match one measured line of each element, which no shift depends on: Ta 4f7/2 at 21.6 eV from the Fermi level in tantalum (as given by the X-Ray Data Booklet); Cl 2p3/2 at 207.39 eV in HCl gas (as given by Beach, 1985); Al 2p3/2 at 72.7 eV from the Fermi level in aluminium (as given by Preobrajenski et al., 2021).", "known_errors": "Our lab check was on faces of metals, clean and with atoms or small molecules. r²SCAN missed 19 measured shifts of the substrate's own top atoms by 0.07 eV on average, or 20% of their mean size (RPBE by 0.06 eV and PBEsol by 0.06 eV), and by 0.1 at most, and had the right sign in 15 of the 15 of 0.2 eV or more. It missed 34 binding energies by 0.20 eV on average, or 0.05% (RPBE by 0.26 eV and PBEsol by 0.27 eV), and by 0.7 at most. In a change of those from one species or surface to another it missed by 0.29 eV, or 23% of the changes' mean size. That met our own marks. It had no case like this one, with such a species on this sort of substrate, so these values' errors may be larger. A transition metal's own line in a compound is less sure: r²SCAN missed 6 measured shifts of Ti, Cr, Fe and Co between gases by 0.45 eV on average, or 18% (HSE06 by 0.30 eV). The scale of Ta is set in a metallic crystal, and carries over to other materials less well. On such scales r²SCAN's binding energies of gases were off from measurements by -0.1 to +0.1 eV for Sn, -1.2 to -0.3 eV for Ti, -1.1 to -0.3 eV for Cr, +0.3 to +0.4 eV for Fe and +0.2 to +0.9 eV for Co (at most 0.3%), and no other element was tested. A distance between such a line and another element's has that error too, and shifts between like compounds should be surer. On the molecules by which we chose the PAW files, r²SCAN's shifts differed on average from those of all-electron PySCF, whose whole core relaxes, by 0.19 eV for Ta (6%; 3 molecules; 0.07 eV in the final-state part alone), 0.09 eV for Cl (3%; 7 molecules; 0.03 eV in the final-state part alone) and 0.15 eV for Al (6%; 6 molecules; 0.09 eV in the final-state part alone). In tests on Al, Cu or Ru, a line moved by 0.02 eV on average and 0.07 at most with the holes twice as far apart, at the same coverage (6 holes, in PBEsol); by 0.01 eV on average and 0.02 at most with a finer k-mesh (6 holes, in PBEsol); by 0.04 eV on average and 0.14 at most with a cutoff of 600 eV and exact projectors (6 holes, in r²SCAN). At the top of a tall species the holes' distance moved one by 0.11 eV. No thicker slab of a metal was tested. No shift of a surface species from a free molecule was checked against measurements, and such a one also has the error of the face's vacuum level. The lines are for this coverage, and include the field of the species in the other cells. In three PBEsol tests outside metals, a quarter of the coverage moved a line by 0.14 to 0.37 eV, or 14 to 27% of the species' change to the vacuum level. A line also depends on its structure: bonds 0.02 Å shorter moved one molecule's Hf 4f by 0.22 eV.", "substrate": {"about": "Its own lines are of a hole in a supercell of 64 atoms of the bulk crystal, at the slab's calculated lattice. The scales' crystals have lattices of their own, so even a pure metal's line can differ a little from the one that sets its scale.", "binding_energy_eV": {"Al 2p3/2": {"r²SCAN": 72.65, "RPBE": 72.64, "PBEsol": 72.64}}, "clean_face's_work_function_eV": {"r²SCAN": 4.07, "RPBE": 3.97, "PBEsol": 4.1}, "work_function_with_the_species_in_r²SCAN_eV": 5.4}, "lines": [{"line": "Ta 4f7/2", "atom": "Ta1", "which_is": "Ta in TaCl5, bonded to 5 Cl, and to 4 Al of the surface", "atoms_like_it_with_itself": 1, "bond_lengths_ang": {"Cl": [2.37, 2.43, 2.46, 2.49, 2.5], "surface Al": [2.74, 2.8, 3.1, 3.13]}, "height_over_the_clean_face's_outermost_heavy_atom_ang": 2.4, "binding_energy_eV": {"r²SCAN": 23.97, "RPBE": 23.79, "PBEsol": 23.72}, "shifts": [{"from": "free TaCl5's Ta bonded to 5 Cl", "eV": {"r²SCAN": -5.81, "RPBE": -5.55, "PBEsol": -5.43}, "initial-state_part_in_r²SCAN_eV": -2.41, "final-state_part_in_r²SCAN_eV": -3.4}], "in_r²SCAN": {"bader_charge_without_and_with_the_hole_e": [1.5, 0.81], "species'_gain_of_bader_electrons_with_the_hole": 1.48, "correction_for_the_hole's_images_already_included_eV": 0.0}}, {"line": "Cl 2p3/2", "atom": "Cl2", "which_is": "Cl in TaCl5, bonded to Ta, and to Al of the surface", "atoms_like_it_with_itself": 1, "bond_lengths_ang": {"Ta": [2.46], "surface Al": [2.59]}, "height_over_the_clean_face's_outermost_heavy_atom_ang": 2.7, "binding_energy_eV": {"r²SCAN": 198.37, "RPBE": 198.43, "PBEsol": 198.49}, "shifts": [{"from": "free TaCl5's Cl bonded to Ta (the mean of 5 such atoms, at 205.97 eV in r²SCAN, which lie from 205.54 to 206.26)", "eV": {"r²SCAN": -3.53, "RPBE": -3.47, "PBEsol": -3.38}, "initial-state_part_in_r²SCAN_eV": -1.06, "final-state_part_in_r²SCAN_eV": -2.47}], "in_r²SCAN": {"bader_charge_without_and_with_the_hole_e": [-0.69, -0.08], "species'_gain_of_bader_electrons_with_the_hole": 0.73, "correction_for_the_hole's_images_already_included_eV": -0.01}}, {"line": "Cl 2p3/2", "atom": "Cl3", "which_is": "Cl in TaCl5, bonded to Ta, and to Al of the surface", "atoms_like_it_with_itself": 2, "bond_lengths_ang": {"Ta": [2.5], "surface Al": [2.32]}, "height_over_the_clean_face's_outermost_heavy_atom_ang": 2.7, "binding_energy_eV": {"r²SCAN": 199.05, "RPBE": 199.06, "PBEsol": 199.11}, "shifts": [{"from": "free TaCl5's Cl bonded to Ta (the mean of 5 such atoms, at 205.97 eV in r²SCAN, which lie from 205.54 to 206.26)", "eV": {"r²SCAN": -2.85, "RPBE": -2.83, "PBEsol": -2.75}, "initial-state_part_in_r²SCAN_eV": -0.59, "final-state_part_in_r²SCAN_eV": -2.26}], "in_r²SCAN": {"bader_charge_without_and_with_the_hole_e": [-0.75, -0.11], "species'_gain_of_bader_electrons_with_the_hole": 0.66, "correction_for_the_hole's_images_already_included_eV": -0.01}}, {"line": "Cl 2p3/2", "atom": "Cl4", "which_is": "Cl in TaCl5, bonded to Ta", "atoms_like_it_with_itself": 1, "bond_lengths_ang": {"Ta": [2.37]}, "height_over_the_clean_face's_outermost_heavy_atom_ang": 4.8, "doubt": "The hole draws much of an electron from the slab, although it lies over 4 Å above the surface. That state may be weak in a spectrum, whose main line would then lie higher.", "binding_energy_eV": {"r²SCAN": 197.37, "RPBE": 197.5, "PBEsol": 197.56}, "shifts": [{"from": "free TaCl5's Cl bonded to Ta (the mean of 5 such atoms, at 205.97 eV in r²SCAN, which lie from 205.54 to 206.26)", "eV": {"r²SCAN": -4.53, "RPBE": -4.39, "PBEsol": -4.31}, "initial-state_part_in_r²SCAN_eV": -2.41, "final-state_part_in_r²SCAN_eV": -2.12}], "in_r²SCAN": {"bader_charge_without_and_with_the_hole_e": [-0.55, 0.01], "species'_gain_of_bader_electrons_with_the_hole": 1.07, "correction_for_the_hole's_images_already_included_eV": -0.11}}, {"line": "Cl 2p3/2", "atom": "Cl5", "which_is": "Cl in TaCl5, bonded to Ta", "atoms_like_it_with_itself": 1, "bond_lengths_ang": {"Ta": [2.43]}, "height_over_the_clean_face's_outermost_heavy_atom_ang": 2.7, "binding_energy_eV": {"r²SCAN": 198.15, "RPBE": 198.22, "PBEsol": 198.28}, "shifts": [{"from": "free TaCl5's Cl bonded to Ta (the mean of 5 such atoms, at 205.97 eV in r²SCAN, which lie from 205.54 to 206.26)", "eV": {"r²SCAN": -3.75, "RPBE": -3.67, "PBEsol": -3.59}, "initial-state_part_in_r²SCAN_eV": -1.27, "final-state_part_in_r²SCAN_eV": -2.48}], "in_r²SCAN": {"bader_charge_without_and_with_the_hole_e": [-0.64, -0.05], "species'_gain_of_bader_electrons_with_the_hole": 0.77, "correction_for_the_hole's_images_already_included_eV": -0.01}}, {"line": "Al 2p3/2", "atom": "Al6", "which_is": "surface Al bonded to 6 Al, and to Cl and Ta of the species", "atoms_like_it_with_itself": 1, "bond_lengths_ang": {"Al": [2.79, 2.82, 2.87, 2.89, 2.9, 2.9], "species Cl": [2.32], "species Ta": [3.13]}, "height_over_the_clean_face's_outermost_heavy_atom_ang": 0.4, "binding_energy_eV": {"r²SCAN": 73.17, "RPBE": 73.17, "PBEsol": 73.16}, "shifts": [{"from": "the substrate's own line", "eV": {"r²SCAN": 0.52, "RPBE": 0.53, "PBEsol": 0.52}, "initial-state_part_in_r²SCAN_eV": 0.49, "final-state_part_in_r²SCAN_eV": 0.03}], "in_r²SCAN": {"bader_charge_without_and_with_the_hole_e": [0.7, -0.5], "correction_for_the_hole's_images_already_included_eV": 0.0}}, {"line": "Al 2p3/2", "atom": "Al7", "which_is": "surface Al bonded to 9 Al, and to Cl and Ta of the species", "atoms_like_it_with_itself": 1, "bond_lengths_ang": {"Al": "2.76 to 3.01", "species Cl": [2.59], "species Ta": [2.8]}, "height_over_the_clean_face's_outermost_heavy_atom_ang": 0.2, "binding_energy_eV": {"r²SCAN": 72.72, "RPBE": 72.75, "PBEsol": 72.75}, "shifts": [{"from": "the substrate's own line", "eV": {"r²SCAN": 0.07, "RPBE": 0.11, "PBEsol": 0.11}, "initial-state_part_in_r²SCAN_eV": 0.02, "final-state_part_in_r²SCAN_eV": 0.05}], "in_r²SCAN": {"bader_charge_without_and_with_the_hole_e": [0.33, -1.11], "correction_for_the_hole's_images_already_included_eV": 0.0}}, {"line": "Al 2p3/2", "atom": "Al8", "which_is": "surface Al bonded to 7 Al, and to Cl and Ta of the species", "atoms_like_it_with_itself": 1, "bond_lengths_ang": {"Al": "2.79 to 3.01", "species Cl": [2.33], "species Ta": [3.1]}, "height_over_the_clean_face's_outermost_heavy_atom_ang": 0.3, "binding_energy_eV": {"r²SCAN": 73.14, "RPBE": 73.14, "PBEsol": 73.13}, "shifts": [{"from": "the substrate's own line", "eV": {"r²SCAN": 0.49, "RPBE": 0.5, "PBEsol": 0.49}, "initial-state_part_in_r²SCAN_eV": 0.46, "final-state_part_in_r²SCAN_eV": 0.03}], "in_r²SCAN": {"bader_charge_without_and_with_the_hole_e": [0.67, -0.55], "correction_for_the_hole's_images_already_included_eV": 0.0}}, {"line": "Al 2p3/2", "atom": "Al9", "which_is": "surface Al bonded to 9 Al, and to Ta of the species", "atoms_like_it_with_itself": 1, "bond_lengths_ang": {"Al": "2.77 to 3.01", "species Ta": [2.74]}, "height_over_the_clean_face's_outermost_heavy_atom_ang": 0.0, "binding_energy_eV": {"r²SCAN": 72.43, "RPBE": 72.48, "PBEsol": 72.5}, "shifts": [{"from": "the substrate's own line", "eV": {"r²SCAN": -0.22, "RPBE": -0.16, "PBEsol": -0.15}, "initial-state_part_in_r²SCAN_eV": -0.26, "final-state_part_in_r²SCAN_eV": 0.04}], "in_r²SCAN": {"bader_charge_without_and_with_the_hole_e": [0.15, -1.44], "correction_for_the_hole's_images_already_included_eV": 0.0}}], "agreement_of_the_functionals": {"shifts_whose_sign_they_agree_on": 8, "shifts_whose_sign_they_disagree_on": 0, "other_shifts_within_0.1_eV_of_zero_in_one_or_more": 1, "their_mean_span": "0.13 eV, or 5% of the shifts' mean size"}, "clean_face's_top_atoms'_binding_energies_in_r²SCAN_eV": ["Al bonded to 9 Al, 0.0 Å deep: 72.58", "Al bonded to 12 Al, 2.3 Å deep: 72.63"], "structure": {"about": "In Å, with z along the outward normal. The atoms with lines are numbered, and the rest of the species and the slab's nearest atoms follow.", "cell_ang": [[11.281, 0.0, 0.0], [-5.641, 9.77, 0.0], [0.0, 0.0, 22.0]], "atoms": ["Ta1 0.00 0.00 0.00", "Cl2 -2.45 -0.06 0.26", "Cl3 -0.02 -2.48 0.28", "Cl4 -0.01 0.00 2.37", "Cl5 2.42 0.01 0.29", "Al6 -0.14 -2.38 -2.03", "Al7 -1.70 -0.04 -2.22", "Al8 -0.18 2.30 -2.07", "Al9 1.31 -0.03 -2.41", "Cl -0.11 2.47 0.25", "Al -4.45 -0.04 -2.43", "Al 4.08 -0.04 -2.39", "Al 2.65 0.76 -4.72", "Al 1.23 -1.67 -4.69", "Al -3.02 -2.51 -2.44", "Al -0.19 0.78 -4.66", "Al -3.04 2.44 -2.43", "Al 2.69 -2.51 -2.45", "Al 2.70 2.44 -2.44", "Al 1.24 -4.89 -2.41", "Al -1.57 4.82 -2.41", "Al -1.56 -4.89 -2.39", "Al -1.55 -1.65 -4.65", "Al -2.99 0.77 -4.70", "Al 1.23 4.82 -2.42", "Al 1.22 3.18 -4.69", "Al -1.57 3.20 -4.69", "Al -0.16 -4.07 -4.69"]}, "run_times": ["the ground state of a slab in VASP, in PBEsol and then RPBE and then r²SCAN (70 atoms): 758 s on 16 vCPUs (AMD EPYC).", "a core hole of a slab in VASP, in PBEsol and then RPBE and then r²SCAN, 9 runs (70 atoms): 381 to 759 s each on 16 vCPUs (AMD EPYC, Intel Xeon)."]}